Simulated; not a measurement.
{"formula": "CaTiSb3", "space_group": "Pbcm", "property": "Bader charges", "method": {"name": "r²SCAN+rVV10, with Bader's analysis of the density", "program": "our DFT code", "known_error": "In our tests on over 100 crystals, our DFT code's and VASP's mean charges of an element differed by 0.01 e in the median, and by about 0.3 e at most, in perchlorates, where our DFT code's match a calculation with all the electrons."}, "notes": ["Sites are numbered by element in the order of the structure's list, and are given only where an element's atoms differ by 0.05 e or more.", "A Bader charge is not an oxidation state: in a salt it's usually smaller, and in an alloy it also counts how the atoms share the space.", "Our own script averages the atoms' charges, and gives any maximum of the density on a bond between two like atoms of a non-metal or metalloid to those atoms.", "Electrons between the atoms, as in an electride, count as an atom's unless the density has a maximum there.", "The values leave out spin–orbit coupling."], "caution": "The crystal's structure or ground state is in some doubt; see the notes after the results.", "structure": {"cell": {"a": 13.475, "b": 6.15, "c": 6.207}, "sites": [["Ca", "4d", 0.1854, 0.0097, 0.25], ["Ti", "4c", 0.5895, 0.25, 0], ["Sb", "4c", 0.9966, 0.25, 0], ["Sb", "4d", 0.2815, 0.4991, 0.25], ["Sb", "4d", 0.427, 0.1204, 0.25]], "relaxed_in": "r²SCAN+rVV10", "starting_structure": "a calculated one from the Alexandria database"}, "values": {"mean_charges_e": {"Ca": 1.4, "Ti": 1.24, "Sb": -0.88}, "charges_of_unlike_sites_e": {"Sb1": -0.61, "Sb2": -1.16, "Sb3": -0.87}, "mean_basin_volumes_Å3": {"Ca": 14.8, "Ti": 11.7, "Sb": 34.0}}, "ground_state": {"method": "r²SCAN+rVV10", "program": "our DFT code", "energy_above_hull_meV_per_atom": 34, "magnetic_order": "ferromagnetic", "kind_of_order_is_decided_in_this_method": false}, "notes_on_the_results": {"notes": ["The remaining notes are on the crystal's structure and ground state.", "The magnetic order is undecided, since the lowest states are too close to rank with confidence. DFT often gives a metal weak moments that the real one lacks, so this one's may not be real."]}, "run_times": {"this_property": ["Our DFT code, r²SCAN+rVV10 single point with Bader charges (20 atoms, 196 k-points, spin-polarised): 3.3 min on 16 vCPUs (Intel Xeon)."]}}